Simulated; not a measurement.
{"formula": "NaSrInBr4", "space_group": "Imma", "property": "band gap", "method": {"name": "HSE06, without phonons or spin–orbit coupling, but for the values that name the coupling", "program": "dft", "known_error": "In our tests on 31 oxides and halides of Zn, Cd, Ga, In, Ge, Sn or Sb, HSE06's gap was nearly always narrower than the measured one, by 0.55 eV on average."}, "notes": ["HSE06's band edges were sought on its k-mesh, at points where the ground state's bands lie at or near their edges, and where its own levels pointed to a narrower gap. So a place that symmetry doesn't fix is usually taken from those bands, and is only rough.", "Coordinates of k are in the reciprocal axes of the conventional cell."], "caution": "The crystal's structure or ground state is in some doubt; see the notes after the results.", "structure": {"cell": {"a": 8.52, "b": 10.059, "c": 11.285}, "sites": [["Na", "4c", 0.25, 0.25, 0.25], ["Sr", "4a", 0, 0, 0], ["In", "4e", 0, 0.25, 0.6923], ["Br", "8h", 0, 0.056, 0.2617], ["Br", "8i", 0.2202, 0.25, -0.0155]], "relaxed_in": "r²SCAN+rVV10", "starting_structure": "a calculated one from the Alexandria database"}, "values": {"band_gap_eV": 3.53, "gap_type": "indirect", "valence_top_at": "near k = (0.45, 0.5, 0.05)", "conduction_bottom_at": "Γ", "least_direct_gap_eV": 3.82, "least_direct_gap_at": "near k = (0.17, 0.48, 0.51)", "band_gap_with_spin_orbit_eV": 3.49}, "ground_state": {"method": "r²SCAN+rVV10", "program": "dft", "energy_above_hull_meV_per_atom": 90, "band_gap_eV": 3.03, "magnetic_order": "none"}, "notes_on_the_results": {"notes": ["The gap with spin–orbit coupling is HSE06's, less the 0.04 eV that the coupling takes from the gap in r²SCAN on this structure.", "The remaining notes are on the crystal's structure and ground state.", "The crystal's relaxation moved far from the starting structure."]}, "run_times": {"this_property": ["HSE06 single point with band energies (14 atoms, 16 k-points, bands at 5 k-points): 21 s on 16 vCPUs (Intel Xeon).", "r²SCAN single point, 2 runs (14 atoms): 9 s (3×3×3 k-mesh) and 23 s (96 k-points) on 4 vCPUs (Intel Xeon).", "r²SCAN single point with band energies, 3 runs (14 atoms, 3×3×3 k-mesh): from 11 s (bands at 56 k-points) to 13 s (bands at 53 k-points) on 16 vCPUs (Intel Xeon), summing to 35 s.", "r²SCAN+SOC single point with band energies (14 atoms, 3×3×3 k-mesh, with a search for the band edges over many further k-points): 22 s on 16 vCPUs (Intel Xeon).", "Together these used 23 vCPU-minutes.", "Of these, the runs added for a study of the band edges with spin–orbit coupling (methods run: r²SCAN, r²SCAN+SOC) used 17 vCPU-minutes.", "A calculation may also rest on runs that weren't added for it."]}}